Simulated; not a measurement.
{"formula": "CH3NH3C4H5O6", "space_group": "P1", "property": "orbital make-up of the electronic states", "method": {"name": "r²SCAN+rVV10, with Löwdin's projections of the states", "program": "our DFT code", "known_error": "In our tests on 61 crystals, our DFT code and VASP agreed within 0.05 eV on a centre and 1 point on a share nine times in ten, but another choice of orbitals often changes a share by 10 to 60% of itself, and typically moves a centre by 0.1 eV, or by 0.3 for an early metal's d and 0.7 for a metal's p."}, "notes": ["Our DFT code projects the states on free atoms' orbitals, made orthogonal by Löwdin's method, and our own script averages over energy, so counts and shares are approximate.", "A shell's centre is the mean energy of the middle 80% of its filled states, over all its element's atoms, and its marks are the means around their 10% and 90% points. Its count includes its share of the bonds, so a formally empty shell has one too.", "What a shell has below the lowest energy that is counted, as in the 2s bands of N, O and F, is left out, so its count can be short.", "Energies are from the valence-band top, and states are counted down to −12 eV. A shell may have gaps between its marks, so its centre is a mean and needn't be a level. Weight in a distant band can pull a mark far out, and the centre too.", "The shares of the highest filled and the lowest empty state are means over any states that are degenerate with them. Those within 0.3 eV can differ, since a flatter band nearby can outweigh that state.", "The rest of the states lies in shells that aren't named, such as most elements' outer s, or in no orbital, as between the atoms.", "The remaining notes are on the crystal's structure and ground state.", "The gap in r²SCAN+rVV10 is typically 20 to 30% too narrow, by our tests."], "structure": {"cell": {"a": 5.053, "b": 5.236, "c": 7.504, "alpha": 77.91, "beta": 82.51, "gamma": 77.64}, "sites": [["C", "1a", 0, 0, 0], ["C", "1a", 0.0387, 0.2408, 0.2441], ["C", "1a", 0.0949, 0.9665, 0.1882], ["C", "1a", 0.1296, 0.2009, 0.436], ["C", "1a", 0.4743, 0.549, 0.7515], ["H", "1a", 0.0512, 0.1708, 0.7405], ["H", "1a", 0.1684, 0.3622, 0.1509], ["H", "1a", 0.3159, 0.8908, 0.18], ["H", "1a", 0.2869, 0.6543, 0.8129], ["H", "1a", 0.4325, 0.4664, 0.6391], ["H", "1a", 0.5684, 0.3884, 0.8543], ["H", "1a", 0.5597, 0.9082, 0.5982], ["H", "1a", 0.6446, 0.2713, 0.3131], ["H", "1a", 0.7298, 0.7995, 0.7857], ["H", "1a", 0.8211, 0.6564, 0.6002], ["H", "1a", 0.8466, 0.7146, 0.2527], ["O", "1a", 0.1262, 0.1495, 0.8712], ["O", "1a", 0.3808, 0.1458, 0.4502], ["O", "1a", 0.7673, 0.3709, 0.2267], ["O", "1a", 0.8193, 0.8881, 0.9789], ["O", "1a", 0.9576, 0.7914, 0.3171], ["O", "1a", 0.9479, 0.2171, 0.5683], ["N", "1a", 0.6599, 0.7385, 0.6809]], "relaxed_in": "r²SCAN+rVV10", "starting_structure": "a measured one from the Crystallography Open Database"}, "values": {"filled_shells": {"C 2p": {"electrons_per_atom": 2.4, "centre_eV": -5.54, "lower_mark_eV": -9.1, "upper_mark_eV": -2.4}, "H 1s": {"electrons_per_atom": 0.5, "centre_eV": -5.83, "lower_mark_eV": -9.2, "upper_mark_eV": -2.8}, "O 2p": {"electrons_per_atom": 4.7, "centre_eV": -3.49, "lower_mark_eV": -8.0, "upper_mark_eV": -0.7}, "N 2p": {"electrons_per_atom": 3.7, "centre_eV": -6.94, "lower_mark_eV": -8.4, "upper_mark_eV": -3.8}}, "shares_within_0.3_eV_of_the_valence_band_top_percent": {"O 2p": 77, "C 2p": 16, "H 1s": 2, "N 2p": 1, "the rest": 4}, "shares_within_0.3_eV_of_the_conduction_band_bottom_percent": {"C 2p": 52, "O 2p": 34, "H 1s": 6, "the rest": 8}, "shares_of_the_highest_filled_state_percent": {"O 2p": 76, "C 2p": 18, "N 2p": 2, "H 1s": 1, "the rest": 4}, "shares_of_the_lowest_empty_state_percent": {"C 2p": 53, "O 2p": 33, "H 1s": 7, "the rest": 7}}, "ground_state": {"method": "r²SCAN+rVV10", "program": "our DFT code", "energy_above_hull_meV_per_atom": 142, "magnetic_order": "none"}, "run_times": {"this_property": ["Our DFT code, r²SCAN+rVV10 single point with density of states (23 atoms, 100 k-points, 968-point k-mesh for the density of states): 46 s on 16 vCPUs (AMD EPYC)."]}}